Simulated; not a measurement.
{"formula": "Ba2Pd6P3", "space_group": "P-62m", "property": "optical response and colour of a metal", "method": {"name": "r²SCAN", "program": "dft", "known_error": "In our tests on 21 metals, its reflectance near 633 nm missed the measured one by 4 percentage points in the median, but by 19 to 28 in copper, TiN and AuAl₂, and in an earlier test by 38 in VN."}, "notes": ["The spectrum is that of independent particles, without local fields or spin–orbit coupling. The free electrons' damping isn't calculated, but taken as 0.1 eV. The transitions between bands are smeared by 0.1 eV, and their lifetimes, which would smooth peaks and dips, are left out.", "A reflectance is a flat surface's at normal incidence, and the colour is that of its mirror reflection in daylight. They and ε are means over polarisations. The film is free-standing and has that mean ε, and the sunlight is AM1.5G. The sphere is far smaller than the wavelength, and a value for a range is a mean over photon energy. The dip is the lowest clear local minimum from 390 to 750 nm, and its place is only rough.", "The lowest plasmon is taken as the first energy at which ε₁ rises through zero with an ε₂ under 2, or under 5 if that zero is sharp. The strongest peak of energy loss can lie far higher. Over 8 eV ε₁ often grazes zero, so the plasmon can be many eV wide, and another zero could have counted. Its energy hasn't been tested against measurement."], "values": {"unscreened_plasma_energy_of_free_electrons_eV": 2.39, "least_unscreened_plasma_energy_over_polarisations_eV": 2.24, "polarisation_of_plasmon_and_onset": "along c", "lowest_plasmon_eV": 12.63, "interband_onset_eV": null, "reflectance_percent": {"450 nm": 49, "550 nm": 43, "633 nm": 47, "650 nm": 49}, "permittivity_at_633_nm": {"ε1": 0.97, "ε2": 14}, "dip_in_reflectance": {"wavelength_nm": 580, "reflectance_percent": 43}, "interband_ε2": {"0.5 eV": 42, "0.75 eV": 30, "1 eV": 22, "1.25 eV": 22, "1.5 eV": 22, "2 eV": 13, "3 eV": 12, "5 eV": 5.0}, "colour_CIELAB": {"L*": 72, "a*": 3, "b*": -5, "C*": 6}, "sunlight_absorbed_by_an_opaque_piece_percent": 50, "daylight_through_a_10_nm_film_percent": 32, "width_of_hyperbolic_range_eV": 0.0, "absorption_of_a_small_sphere_in_water_um2_per_um3": {"400 to 700 nm": 17, "700 to 1350 nm": 5.6}, "mean_interband_ε2_from_800_to_2500_nm": 26}, "structure": {"cell": {"a": 7.581, "c": 4.37}, "sites": [["Ba", "2c", "1/3", "2/3", 0], ["Pd", "3f", 0.2057, 0, 0], ["Pd", "3g", 0.719, 0, 0.5], ["P", "3g", 0.3425, 0, 0.5]], "relaxed_in": "r²SCAN", "starting_structure": "a calculated one from the Alexandria database"}, "ground_state": {"method": "r²SCAN", "program": "dft", "energy_above_hull_meV_per_atom": 80, "magnetic_order": "none"}, "notes_on_the_results": {"notes": ["The free electrons' plasma energy is 2.39 eV (2.2 across c and 2.7 along c). The plasmon is given for light polarised along c, where the crystal conducts best. That polarisation's ε₁ first rises through zero at 0.47 eV, but with an ε₂ of 26 that is too damped to count as a plasmon. The lowest zero that is sharp, or has little loss, is the plasmon at 12.63 eV.", "Up to 8 eV, the mean ε₂ of the transitions between bands has a local peak of 46 at 0.4 eV. For light polarised along c, the ε₂ of the transitions between bands is already over 1 at 0.3 eV, the lowest energy that is looked at, so no onset is given. A clear window, in which it stays under 1 just above the plasmon, is looked for only where the plasmon lies under 5 eV.", "At 633 nm, by axis, ε is −0.50 + 11i across c and 3.9 + 19i along c. Depending on the polarisation, it reflects 45% across c and 50% along c, a contrast of 4 points by the unrounded values.", "The absorption of a small sphere of it in water has no strong, clear peak between 0.5 and 5 eV, but rises to 62 μm² per μm³ by 5 eV. The sphere's plasmon needs ε₁ near −3.5 and a small ε₂.", "From 1.47 eV to 1.98 eV, ε₁ is negative for one polarisation and positive for another, and that is the widest of several such stretches. But to count as hyperbolic it has to be larger in size than ε₂ in both, and no such range is 0.05 eV wide. Within that stretch it comes nearest at 1.80 eV, where ε is −3.8 + 15i across c and 7.9 + 20i along c."]}, "run_times": {"this_property": ["r²SCAN single point with independent-particle optics (11 atoms, 360 k-points, 176 bands, k·p interpolation between the k-points): 2.3 min on 4 vCPUs (AMD EPYC)."]}}